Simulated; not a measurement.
{"formula": "KSb2Se4", "space_group": "P-1", "property": "surface energy and band edges", "of": {"face": "(0 1 1)", "termination": "Se, with Se at 0.12 Å and K at 0.23 Å beneath it as cut"}, "method": {"name": "r²SCAN+rVV10 on a slab, with HSE06 for the band edges that are marked so", "program": "dft", "known_error": "In our tests on ten faces, ionisation energies were on average 0.4 eV off in HSE06 and 0.8 in r²SCAN, and up to 1.1 and 1.7 too low (MgO), and seven faces' affinities 0.3 and 0.4 eV off on average, and up to 0.9 and 1.2; the surface energy is untested."}, "notes": ["The cut breaks 5.7 K–Se (3.37 to 3.96 Å) and 2.9 Sb–Se (2.81 Å) bonds per nm², besides 2.9 Sb–Se (3.42 Å) contacts, for the two new faces together.", "The slab is bare and stoichiometric. A learned potential (PET-OMat) chose its cut and starting positions, from which r²SCAN+rVV10 relaxed it, with its middle held. A reconstruction may have been missed.", "The values leave out spin–orbit coupling.", "The remaining notes are on the crystal's structure and ground state.", "The gap in r²SCAN+rVV10 is typically 20 to 30% too narrow, by our tests."], "structure": {"cell": {"a": 6.476, "b": 7.001, "c": 9.464, "alpha": 81.12, "beta": 84.72, "gamma": 74.46}, "sites": [["K", "2i", 0.1849, 0.1874, 0.0637], ["Sb", "2i", 0.1579, 0.1855, 0.5484], ["Sb", "2i", 0.4398, 0.6002, 0.6686], ["Se", "2i", 0.0852, 0.4913, 0.7211], ["Se", "2i", 0.2207, 0.8558, 0.3777], ["Se", "2i", 0.3182, 0.9348, 0.7786], ["Se", "2i", 0.392, 0.5988, 0.086]], "relaxed_in": "r²SCAN+rVV10", "starting_structure": "a calculated one from the Materials Project", "slab": {"atoms": 42, "thickness_A": 17.5, "surface_cell": {"a": 6.48, "b": 10.87, "gamma": 84.7}}}, "values": {"surface_energy_J_per_m2": 0.27, "ionisation_energy_eV": 4.71, "electron_affinity_eV": 3.48, "ionisation_energy_hse06_eV": 4.91, "electron_affinity_hse06_eV": 3.3, "gap_at_face_eV": 1.24, "tensile_surface_stress_averaged_over_directions_N_per_m": -0.1, "outer_atoms_move_out_from_slab_middle_A": {"Se": -0.12}}, "ground_state": {"method": "r²SCAN+rVV10", "program": "dft", "energy_above_hull_meV_per_atom": 0, "magnetic_order": "none"}, "run_times": {"this_property": ["The learned potential PET-OMat, first guess at the structure, which DFT may not use (14 atoms): 13 s on 4 vCPUs (Intel Xeon).", "The learned potential PET-OMat, screening and relaxations of candidate slabs, 3 runs (at most 128 atoms): from 59 s (1 face) to 10 min (18 faces) on 16 vCPUs (AMD EPYC), summing to 12 min.", "r²SCAN+rVV10 relaxation in a fixed cell (42 atoms, 6 k-points, cell with vacuum, 8 steps): 5 s on one H100 GPU.", "r²SCAN+rVV10 relaxation in a fixed cell (28 atoms, 9 k-points, cell with vacuum, 8 steps): 27 s on 16 vCPUs (AMD EPYC).", "r²SCAN+rVV10 relaxation in a fixed cell (28 atoms, 6 k-points, cell with vacuum, 8 steps): 63 s on 4 vCPUs (Intel Xeon 6975P-C).", "r²SCAN+rVV10 single point, 4 runs: from 8 s (28 atoms, 12 k-points, cell with vacuum) to 18 s (42 atoms, 6 k-points, cell with vacuum) on 16 vCPUs, summing to 51 s.", "r²SCAN+rVV10 single point, 2 runs (14 atoms): 16 s (36 k-points) and 23 s (30 k-points) on 4 vCPUs (Intel Xeon).", "r²SCAN+rVV10 relaxation in a fixed cell, 3 runs (cell with vacuum): from 50 s (42 atoms, 9 k-points, 4 steps) to 82 s (56 atoms, 6 k-points, 8 steps) on 16 vCPUs (Intel Xeon), summing to 3.3 min.", "r²SCAN+rVV10 single point, 5 runs (cell with vacuum): from 14 s (28 atoms, 4 k-points) to 49 s (56 atoms, 6 k-points) on 16 vCPUs (Intel Xeon), summing to 2.3 min.", "r²SCAN+rVV10 single point (28 atoms, 4 k-points, cell with vacuum): 41 s on 4 vCPUs (Intel Xeon).", "r²SCAN+rVV10 single point with band energies, 4 runs: from 7 s (14 atoms, 48 k-points, bands at 1 k-point) to 2.2 min (56 atoms, 6 k-points, bands at 17 k-points, cell with vacuum) on 16 vCPUs (Intel Xeon), summing to 4.3 min.", "r²SCAN+rVV10 single point with band energies (14 atoms, 18 k-points, bands at 1 k-point): 17 s on 4 vCPUs (Intel Xeon).", "HSE06 single point with band energies (14 atoms, 48 k-points, bands at 6 k-points): 71 s on 32 vCPUs (Intel Xeon).", "HSE06 single point, 3 runs (4 k-points, cell with vacuum): from 52 s (28 atoms) to 2.7 min (42 atoms) on 16 vCPUs (Intel Xeon), summing to 4.6 min.", "Together these used 8.4 vCPU-hours and 5 s of an H100.", "These runs were for 3 cuts of its faces together."]}}